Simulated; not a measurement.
{"reaction": "B(tBu)Cl2 → BHCl2 + Me2C=CH2", "what": "β-Hydride elimination from tBu in (tert-butyl)dichloroborane, in the gas", "ligands": {"tBu": "tert-butyl"}, "about": "Each species is calculated as one uncharged molecule in vacuum, in its lowest form found, whatever its form in a real solid, liquid or vapour. Molecules are chosen to fill series, and some have never been made.", "series": ["β-Hydride elimination from tBu in M(tBu)Cl2, in the gas", "β-Hydride elimination from X in BCl2X, in the gas", "β-Hydride elimination from tBu in B(tBu)Z2, in the gas"], "method": {"program": "The DFT code, in Gaussian basis sets, with all electrons and scalar relativity (X2C).", "structures": "Shapes, conformers and spins were searched with the learned potential OrbMol-v2. The lowest few of each spin were then relaxed in PBE0-D3(BJ), which also gave the harmonic vibrations. That used x2c-TZVPPall on C and H, and the energies' basis on other atoms.", "energies": "Single points on those structures, each with a search for lower electronic states, in x2c-TZVPPall (quadruple zeta from K on) with added diffuse functions, and with no counterpoise correction. Open shells are unrestricted, and so is a singlet where that lowers it. Each species has the spin that is lowest in ωB97M-V, which is the main method. ωB97M(2) is a double hybrid.", "CCSD(T)": "On restricted Hartree–Fock orbitals, in x2c-TZVPPall, plus MP2's change on going to x2c-QZVPPall with added diffuse functions. Hf to Hg instead have cc-pwCVTZ-PP and cc-pwCVQZ-PP, with core potentials. The valence is correlated, with any shells just under it, and the rest is frozen. It isn't extrapolated to a complete basis.", "thermal_terms": "An ideal gas at 1 bar, of rigid rotors with PBE0-D3(BJ)'s unscaled harmonic vibrations. The entropy of modes under about 100 cm⁻¹ is damped by Grimme's formula. Only one conformer counts, so entropies and free energies of floppy molecules are rough. All the methods share these terms, and the spin–orbit shift.", "charges_and_bond_orders": "Intrinsic charges and spin populations come from the DFT code's own form of intrinsic atomic orbitals, and bond orders are Wiberg–Mayer indices in similar orbitals.", "spin_orbit_coupling": "Only degenerate radicals' first-order lowering is counted, from their PBE0 orbitals, or for a free atom from the DFT code's built-in PBE atom."}, "check_against_measurements": "This kind of step is unchecked, as the check had no such case. On 16 measured enthalpies of reductive elimination (of H2, CH4, SiH4 or a halogen, mostly from groups 13 and 14), ωB97M-V is off by a mean of 11 kJ/mol (3.7%), and passes the marks that were set beforehand.", "check_of_the_search": "Of 139 random reactions that were searched again, with 2.5 times the effort and other random starts, 0 of 263 species and 2 of 32 saddles came out over 4 kJ/mol lower. The largest fall in a barrier was 41 kJ/mol (13%). The reaction enthalpies moved by a mean of 0.1 kJ/mol (0.04%). That leaves out 1 whose repeat hadn't ended.", "products_less_reactants": {"enthalpy_at_298_K_kJ_per_mol": {"ωB97M-V": 119.0, "PBE0-D3(BJ)": 125.7, "r²SCAN-D4": 117.9, "ωB97M(2)": 121.0, "CCSD(T)": 116.9}, "agreement": "The 5 values agree on its sign. They span 9 kJ/mol, or 7% of ωB97M-V's.", "its_parts_kJ_per_mol": {"ωB97M-V electronic energy": 131.8, "spin–orbit shift": 0.0, "PBE0-D3(BJ) zero-point energy": -14.4, "heating to 298 K": 1.6}, "PBE0-D3(BJ)_entropy_at_298_K_J_per_mol_K": 167, "ωB97M-V_Gibbs_energy_at_1_bar_kJ_per_mol": {"298 K": 69, "500 K": 35, "700 K": 1}, "D3(BJ)_dispersion's_part_of_PBE0's_value_kJ_per_mol": 16.1}, "barrier": {"path": "One step, in the reactant's spin, in which a hydrogen moves from the ligand's β carbon to the centre, through a four-membered ring. No other mechanism was searched, and one may be faster.", "search": "It's the lowest found in 16 tries with the learned potential OrbMol-v2, refined in PBE0-D3(BJ). Only the potential's own saddle, which lies close by, was followed downhill to both sides.", "check_against_measurements": "A check on 9 measured activation energies (of β-hydride elimination from alkyls of B, Al and Ga, and of the decay of SiH4, Si2H6 and GeH4) missed its marks, as only 5 gave a saddle in PBE0. With ωB97M-V added for such saddles, 9 of the same cases give one, and ωB97M-V is off by a mean of 10 kJ/mol (6.3%), and most on Si2H6, whose saddle lies under its products. Its changes between like molecules are 83% off, and too few are clear for a verdict.", "from_the_separate_reactants_to_the_saddle_without_tunnelling": {"enthalpy_at_298_K_kJ_per_mol": {"ωB97M-V": 167.8, "PBE0-D3(BJ)": 158.5, "r²SCAN-D4": 159.9, "ωB97M(2)": 173.7, "CCSD(T)": 175.8}, "agreement": "The 5 values agree on its sign. They span 17 kJ/mol, or 10% of ωB97M-V's.", "its_parts_kJ_per_mol": {"ωB97M-V electronic energy": 175.6, "spin–orbit shift": 0.0, "PBE0-D3(BJ) zero-point energy": -5.9, "heating to 298 K": -2.0}, "PBE0-D3(BJ)_entropy_at_298_K_J_per_mol_K": -18, "ωB97M-V_Gibbs_energy_at_1_bar_kJ_per_mol": {"298 K": 173, "500 K": 177, "700 K": 181}, "D3(BJ)_dispersion's_part_of_PBE0's_value_kJ_per_mol": -0.7}, "saddle_in_PBE0-D3(BJ)": {"imaginary_wavenumber_cm⁻¹": 561, "breaking": [{"bond": "C–H", "length_Å": 1.679, "order": 0.18}, {"bond": "B–C", "length_Å": 1.81, "order": 0.57}], "forming": [{"bond": "B–H", "length_Å": 1.237, "order": 0.68}], "moving_hydrogen's_intrinsic_charge_e": 0.14, "centre's_intrinsic_charge_e": -0.05, "atoms_Å": "B 0.000 0.000 0.000; C 0.719 -2.496 -0.942; C 0.353 -1.105 -1.389; C 1.287 -0.070 -1.280; C -0.708 -1.051 -2.455; H -0.124 -2.984 -0.450; H 1.557 -2.503 -0.249; H 0.985 -3.088 -1.821; H 2.254 -0.247 -0.822; H 0.863 0.886 0.034; H 1.218 0.802 -1.920; H -0.400 -1.687 -3.290; H -1.661 -1.426 -2.080; H -0.872 -0.042 -2.828; Cl 0.175 -0.888 1.572; Cl -1.564 0.877 -0.275"}}, "rates": {"method": "Transition-state theory for this one path, with no tunnelling or recrossing. It's capped where the step or its reverse would outrun the collisions of hard spheres 5 Å across. It's the forward rate alone, in the high-pressure limit, so a small molecule at a reactor's pressure can be far slower, and a surface far faster. The rates aren't checked against measurements, and an error of 10 kJ/mol changes one 8-fold at 300 °C. The methods share their entropies, whose error can be tenfold too, and isn't in the spread.", "200 °C": {"log10_of_the_rate_per_s": {"ωB97M-V": -6.4, "PBE0-D3(BJ)": -5.4, "r²SCAN-D4": -5.6, "ωB97M(2)": -7.1, "CCSD(T)": -7.3}, "spread_across_methods_in_powers_of_ten": 1.9, "in_ωB97M-V": {"set_by": "the saddle", "ΔH_kJ_per_mol": 167, "log10_of_the_prefactor_of_exp(−ΔH/RT)_per_s": 11.9}}, "300 °C": {"log10_of_the_rate_per_s": {"ωB97M-V": -3.1, "PBE0-D3(BJ)": -2.3, "r²SCAN-D4": -2.4, "ωB97M(2)": -3.7, "CCSD(T)": -3.9}, "spread_across_methods_in_powers_of_ten": 1.6, "in_ωB97M-V": {"set_by": "the saddle", "ΔH_kJ_per_mol": 166, "log10_of_the_prefactor_of_exp(−ΔH/RT)_per_s": 12.0}}, "400 °C": {"log10_of_the_rate_per_s": {"ωB97M-V": -0.8, "PBE0-D3(BJ)": -0.1, "r²SCAN-D4": -0.2, "ωB97M(2)": -1.3, "CCSD(T)": -1.4}, "spread_across_methods_in_powers_of_ten": 1.3, "in_ωB97M-V": {"set_by": "the saddle", "ΔH_kJ_per_mol": 165, "log10_of_the_prefactor_of_exp(−ΔH/RT)_per_s": 12.0}}}, "species": [{"species": "B(tBu)Cl2", "name": "(tert-butyl)dichloroborane", "formula": "C4H9BCl2", "spin": "singlet", "starts_relaxed": {"by the learned potential": 24, "by DFT, until clearly higher": 2}, "in_PBE0-D3(BJ)": {"bonds_to_the_centre": [{"ligand": "tBu", "count": 1, "distances_Å": {"B–C": 1.572}, "bond_order": 0.95, "relaxed_force_constant_N_per_m": 352, "ligand's_intrinsic_charge_e": -0.08}, {"ligand": "Cl", "count": 2, "distances_Å": {"B–Cl": 1.753}, "bond_order": 1.22, "relaxed_force_constant_N_per_m": 328, "ligand's_intrinsic_charge_e": -0.07}], "angles_degrees": {"C–B–Cl": [122], "Cl–B–Cl": [116]}, "centre's_charge_e": {"intrinsic": 0.22, "Bader": 1.99}, "dipole_moment_D": 1.48, "highest_filled_level_eV": -8.48, "orbital_gap_eV": 7.22, "zero_point_energy_kJ_per_mol": 336.7, "entropy_at_298_K_J_per_mol_K": 391, "strongest_harmonic_infrared_bands_[cm⁻¹,km/mol]": [[942, 279], [977, 108], [3035, 39], [3110, 62], [3134, 39]], "atoms_Å": "B 0.000 0.000 0.000; C 1.361 -1.867 -1.142; C 0.762 -0.468 -1.293; C 1.857 0.511 -1.714; C -0.324 -0.505 -2.388; H 0.603 -2.608 -0.890; H 2.126 -1.892 -0.363; H 1.831 -2.169 -2.082; H 2.642 0.583 -0.957; H 1.463 1.513 -1.883; H 2.321 0.168 -2.643; H 0.130 -0.825 -3.330; H -1.121 -1.210 -2.144; H -0.771 0.479 -2.549; Cl -0.799 -1.143 1.062; Cl -0.183 1.697 0.399"}}, {"species": "BHCl2", "name": "dichloroborane", "formula": "HBCl2", "spin": "singlet", "starts_relaxed": {"by the learned potential": 16, "by DFT, until clearly higher": 3}, "in_PBE0-D3(BJ)": {"bonds_to_the_centre": [{"ligand": "H", "count": 1, "distances_Å": {"B–H": 1.186}, "bond_order": 0.95, "relaxed_force_constant_N_per_m": 395, "ligand's_intrinsic_charge_e": 0.03}, {"ligand": "Cl", "count": 2, "distances_Å": {"B–Cl": 1.734}, "bond_order": 1.27, "relaxed_force_constant_N_per_m": 369, "ligand's_intrinsic_charge_e": -0.05}], "angles_degrees": {"Cl–B–Cl": [121], "Cl–B–H": [120]}, "centre's_charge_e": {"intrinsic": 0.07, "Bader": 2.01}, "dipole_moment_D": 0.47, "highest_filled_level_eV": -9.27, "orbital_gap_eV": 7.47, "zero_point_energy_kJ_per_mol": 39.0, "entropy_at_298_K_J_per_mol_K": 268, "strongest_harmonic_infrared_bands_[cm⁻¹,km/mol]": [[745, 27], [783, 9], [911, 177], [1095, 256], [2697, 69]], "atoms_Å": "B 0.000 0.000 0.000; H -0.209 -0.085 -1.164; Cl 1.224 1.085 0.574; Cl -0.923 -0.961 1.110"}}, {"species": "Me2C=CH2", "name": "isobutene", "formula": "C4H8", "smiles": "C=C(C)C", "spin": "singlet"}], "run_times": ["search over shapes, conformers and spins, with the learned potential OrbMol-v2, 3 runs (4 to 16 atoms): 18 to 45 s each on 4 vCPUs (AMD EPYC, Intel Xeon).", "PBE0-D3(BJ) relaxations and vibrations, in the DFT code (16 atoms): 140 s on 8 vCPUs (AMD EPYC).", "single points in four functionals, with PBE0's charges and bond orders, in the DFT code, 2 runs (16 atoms): 80 to 81 s each on 8 vCPUs (AMD EPYC).", "PBE0-D3(BJ) relaxations and vibrations, in the DFT code, 2 runs (4 to 12 atoms): 16 to 49 s each on 4 vCPUs (AMD EPYC).", "single points in four functionals, with PBE0's charges and bond orders, in the DFT code, 2 runs (4 to 12 atoms): 21 to 53 s each on 4 vCPUs (AMD EPYC).", "CCSD(T) in a triple-zeta basis, and MP2 in a quadruple-zeta one, in the DFT code, 2 runs (16 atoms): 157 to 163 s each on 16 vCPUs (AMD EPYC, Intel Xeon).", "CCSD(T) in a triple-zeta basis, and MP2 in a quadruple-zeta one, in the DFT code (4 atoms): 15 s on 4 vCPUs (AMD EPYC).", "CCSD(T) in a triple-zeta basis, and MP2 in a quadruple-zeta one, in the DFT code (12 atoms): 16 s on 8 vCPUs (AMD EPYC).", "search for the saddle point, with the learned potential OrbMol-v2 (16 atoms): 139 s on 4 vCPUs (AMD EPYC).", "PBE0-D3(BJ) saddle search and vibrations, in the DFT code (16 atoms): 102 s on 8 vCPUs (AMD EPYC)."]}